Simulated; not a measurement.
{"formula": "RbCu2HfCl8", "space_group": "P-1", "property": "altermagnetism and spin splitting", "method": {"name": "r²SCAN+U+rVV10 (U = 3 eV on Cu)", "program": "dft", "known_error": "Its classing of a given order agreed with a second analysis for all 137 antiferromagnets in our tests, so it is as sure as the calculated order and structure."}, "notes": ["The values leave out spin–orbit coupling.", "The remaining notes are on the crystal's structure and ground state.", "In our tests on five chlorides and bromides, the gap in r²SCAN with a U was up to 1.5 eV too narrow.", "r²SCAN+U+rVV10 can choose the wrong magnetic order, or give one to a crystal that really has none."], "structure": {"cell": {"a": 6.087, "b": 6.555, "c": 8.274, "alpha": 75.54, "beta": 80.07, "gamma": 85.3}, "sites": [["Rb", "1a", 0, 0, 0], ["Cu", "2i", 0.4866, 0.5202, 0.8167], ["Hf", "1g", 0, 0.5, 0.5], ["Cl", "2i", 0.0909, 0.5259, 0.7763], ["Cl", "2i", 0.1692, 0.8307, 0.3628], ["Cl", "2i", 0.3588, 0.3037, 0.4446], ["Cl", "2i", 0.4821, 0.2382, 0.0309]], "relaxed_in": "r²SCAN+U+rVV10 (U = 3 eV on Cu)", "starting_structure": "a calculated one from the Alexandria database"}, "values": {"is_altermagnet": false, "largest_spin_moment_within_a_sphere_μB": 0.32}, "ground_state": {"method": "r²SCAN+U+rVV10", "program": "dft", "energy_above_hull_meV_per_atom": 45, "magnetic_order": "antiferromagnetic"}, "notes_on_the_results": {"notes": ["In the calculated order, spins are parallel out to 5.29 Å, and opposed in all of the Cu–Cu pairs at 6.09 Å and in all at 6.17 Å. The real crystal's pattern can be another.", "It isn't an altermagnet, since a translation takes one spin's atoms to the other's, which makes the two spins' bands the same at every k-point. None of the orders that were searched is one."]}}